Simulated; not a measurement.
{"formula": "ZrTaAl4", "space_group": "F-43m", "property": "Bader charges", "method": {"name": "r²SCAN, with Bader's analysis of the density", "program": "our DFT code", "known_error": "In our tests on over 100 crystals, our DFT code's and VASP's mean charges of an element differed by 0.01 e in the median, and by about 0.3 e at most, in perchlorates, where our DFT code's match a calculation with all the electrons."}, "notes": ["A Bader charge is not an oxidation state: in a salt it's usually smaller, and in an alloy it also counts how the atoms share the space.", "Our own script averages the atoms' charges, and gives any maximum of the density on a bond between two like atoms of a non-metal or metalloid to those atoms.", "Electrons between the atoms, as in an electride, count as an atom's unless the density has a maximum there.", "The values leave out spin–orbit coupling."], "values": {"mean_charges_e": {"Zr": 1.14, "Ta": -0.04, "Al": -0.27}, "mean_basin_volumes_Å3": {"Zr": 15.6, "Ta": 21.2, "Al": 15.6}}, "structure": {"cell": {"a": 7.345}, "sites": [["Zr", "4a", 0, 0, 0], ["Ta", "4c", 0.25, 0.25, 0.25], ["Al", "16e", 0.6249, 0.6249, 0.6249]], "relaxed_in": "r²SCAN", "starting_structure": "a calculated one from the Alexandria database"}, "ground_state": {"method": "r²SCAN", "program": "our DFT code", "energy_above_hull_meV_per_atom": 69, "magnetic_order": "none"}, "run_times": {"this_property": ["Our DFT code, r²SCAN single point with Bader charges (6 atoms, 1,024 k-points): 22 s on 4 vCPUs (AMD EPYC)."]}}